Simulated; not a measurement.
{"formula": "LiBa2OsO6", "space_group": "Fm-3m", "property": "surface energy and work function", "of": {"face": "(1 1 1)", "termination": "half a plane of Li, with BaO3 at 1.23 Å beneath it as cut"}, "method": {"name": "r²SCAN on a slab", "program": "dft", "known_error": "In our r²SCAN tests on four faces of Fe and Ni, work functions were 0.25 to 1.0 eV too low, and Fe's mean surface energy matched measurement; other magnets' are untested."}, "notes": ["The slab was started in the crystal's magnetic order, and no other was tried at the face.", "The surface stress is rough: in our test on one face of a metal, it went from 0.8 to 1.9 N/m with the mesh and the thickness.", "The moments are sizes, for each element's outermost atoms, however deep those lie. Each is within a sphere whose radius is about 0.4 of its atom's shortest bond, so a change in that bond at the face changes the value by that alone.", "The cut leaves half of one plane on each side, and a face that ends in a whole plane can have very different values.", "The cut breaks 21.1 Ba–O (2.87 Å) and 10.6 Li–O (2.16 Å) bonds per nm², for the two new faces together.", "The slab is bare and stoichiometric. A learned potential (PET-OMat) chose its cut and starting positions, from which r²SCAN relaxed it. A reconstruction may have been missed, and no other thickness was tried.", "The values leave out spin–orbit coupling.", "The remaining notes are on the crystal's structure and ground state.", "Without a U, r²SCAN can turn an insulating oxide or halide with moments into a metal.", "The magnetic orders were compared without spin–orbit coupling, which is strong on Os, and can change which is lowest.", "r²SCAN can give a metal moments that are too large, or that the real one lacks, and can choose the wrong order."], "values": {"surface_energy_J_per_m2": 0.64, "work_function_eV": 3.26, "tensile_surface_stress_averaged_over_directions_N_per_m": 0.3, "outer_atoms_move_out_from_slab_middle_A": {"Li": -0.58}, "moment_within_spheres_of_topmost_atoms_μB": {"Os": 0.39}, "their_moment_within_spheres_in_the_crystal_μB": {"Os": 0.44}}, "structure": {"cell": {"a": 8.099}, "sites": [["Li", "4a", 0, 0, 0], ["Ba", "8c", 0.25, 0.25, 0.25], ["Os", "4b", 0.5, 0.5, 0.5], ["O", "24e", 0.2669, 0, 0]], "relaxed_in": "r²SCAN", "starting_structure": "a measured one from the Crystallography Open Database", "slab": {"atoms": 60, "thickness_A": 14.0, "surface_cell": {"a": 5.73, "b": 9.92, "gamma": 90.0}}}, "ground_state": {"method": "r²SCAN", "program": "dft", "energy_above_hull_meV_per_atom": 0, "magnetic_order": "ferromagnetic"}, "notes_on_the_results": {"notes": ["Another cut of this face gives 0.65 J/m², as the mean of its two sides."]}, "run_times": {"this_property": ["The learned potential PET-OMat, first guess at the structure, which DFT may not use (10 atoms): 10 s on 4 vCPUs (AMD EPYC).", "The learned potential PET-OMat, screening and relaxations of candidate slabs, 3 runs (at most 96 atoms): from 69 s (1 face) to 2.4 min (7 faces) on 16 vCPUs (Intel Xeon), summing to 5.2 min.", "r²SCAN relaxation in a fixed cell, 5 runs (spin-polarised, cell with vacuum): from 41 s (30 atoms, 49 k-points, 4 steps) to 6.9 min (60 atoms, 28 k-points, 8 steps) on 16 vCPUs (AMD EPYC), summing to 12 min.", "r²SCAN single point, 10 runs (spin-polarised): from 32 s (10 atoms, 1,400 k-points) to 6.2 min (60 atoms, 50 k-points, cell with vacuum) on 16 vCPUs (AMD EPYC), summing to 19 min.", "Together these used 9.7 vCPU-hours.", "These runs were for 5 cuts of its faces together."]}}